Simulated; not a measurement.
{"formula": "Cs2BaNpF8", "space_group": "I-4m2", "property": "relaxed structure and formation energy", "method": {"name": "r²SCAN", "program": "dft", "known_error": "On compounds of Pa to Cm in our tests, with or without rVV10, it missed over 50 measured formation enthalpies by 0.07 to 0.08 eV per atom and 147 volumes by 2.2% on average."}, "notes": ["A learned potential took the relaxation's first steps, and DFT finished it. No distortion of lower symmetry was looked for, except any that an order of spins or orbitals brings, so the crystal may be unstable against one.", "The values with spin–orbit coupling rest on a further run, with no atom moved and the spins started along c. All the others leave it out. With Pa to Cm we haven't tested the coupling's effect on the formation energy against measurement, and it can differ much between functionals and between programs.", "The hull is built from a list of measured and predicted phases of these elements, in the same method. Most of those were relaxed by a learned potential and then loosely by DFT, which in a few left the potential's cell as it was.", "In our tests the cohesive energies of Th to Cm missed by up to 1 eV per atom.", "A label such as Cs1 counts that element's sites, in the structure's order.", "The formation energy is relative to bcc Cs, bcc Ba, α-Np and F₂ molecules.", "Our list of phases has no other structure of this formula, so none was compared.", "A partly filled 5f shell has several states in r²SCAN, and a calculation can end in one that is up to 0.1 eV per atom above the lowest, with another gap and another ranking of the magnetic orders.", "The moments on neptunium are the spins alone, without the orbital moment, which opposes the spin and is usually as large or larger. The real moments on neptunium, and their order, may be quite different, or they may vanish.", "Neptunium has no stable isotope, so this crystal is radioactive.", "With spin–orbit coupling a gap in r²SCAN is usually too narrow, so it needn't be nearer the real one than the gap without.", "r²SCAN can choose the wrong magnetic order, or give one to a crystal that really has none."], "caution": "Some of these results are doubtful; see the notes after them.", "structure": {"cell": {"a": 6.468, "c": 11.635}, "sites": [["Cs", "2a", 0, 0, 0], ["Cs", "2c", 0, 0.5, 0.25], ["Ba", "2b", 0, 0, 0.5], ["Np", "2d", 0, 0.5, 0.75], ["F", "16j", 0.1935, 0.2839, 0.6364]], "relaxed_in": "r²SCAN", "before_relaxation": {"source": "a calculated one from the Alexandria database", "space_group": "I-4m2", "cell": {"a": 6.516, "c": 11.816}, "sites": [["Cs", "2a", 0, 0, 0], ["Cs", "2c", 0, 0.5, 0.25], ["Ba", "2b", 0, 0, 0.5], ["Np", "2d", 0, 0.5, 0.75], ["F", "16j", 0.1938, 0.2846, 0.6371]]}}, "values": {"formation_energy_eV_per_atom": -3.736, "energy_above_hull_meV_per_atom": 27, "cohesive_energy_eV_per_atom": 4.97, "band_gap_eV": 1.79, "gap_is_direct": true, "least_direct_gap_eV": 1.79, "density_g_per_cm3": 5.4, "volume_Å3_per_atom": 20.28, "magnetic_order": "ferromagnetic", "kind_of_order_is_decided_in_this_method": false, "net_moment_μB_per_formula_unit": 3.0, "formation_energy_with_spin_orbit_eV_per_atom": -3.735, "band_gap_with_spin_orbit_eV": 1.54, "dimensions_of_bonding": 3, "is_polar": false, "nearest_neighbours_Å": {"Np–F": 2.29, "Ba–F": 2.73, "Cs–F": 2.9}, "neighbours": {"Cs1": "8 F at 2.90 Å [distorted CsF₈ cube]", "Cs2": "8 F at 3.01 Å [distorted CsF₈ cube]", "Ba": "8 F at 2.73 Å [distorted BaF₈ cube]", "Np": "8 F at 2.29 Å [NpF₈ cube]", "F": "1 Np at 2.29 Å, 1 Ba at 2.73 Å and 2 Cs at 2.90 and 3.01 Å"}, "lowest_mixture_of_other_formulas": [{"formula": "Cs2NpF6", "space_group": "P-3m1", "share_of_atoms": 0.75, "formation_energy_eV_per_atom": -3.622, "structure_is_from": "OQMD"}, {"formula": "BaF2", "space_group": "Fm-3m", "share_of_atoms": 0.25, "formation_energy_eV_per_atom": -4.183, "structure_is_from": "the Materials Project"}], "energy_above_that_mixture_meV_per_atom": 27}, "notes_on_the_results": {"notes": ["The lowest orders that were compared lie within 1 meV per magnetic atom of each other, so in this method the crystal would order only below about 10 K, if at all, unless other pairs of spins couple more strongly.", "Through its 8 F, Ba shares edges with 4 Np. Through its 8 F, Np shares edges with 4 Ba. That count leaves out Cs.", "The magnetic order is undecided, since the lowest states are too close to rank with confidence.", "The band gap is direct, at the zone-boundary point k = (0, 0, 1). Both edges of the gap belong to the majority spin. The valence bands are as high at Γ, to within 0.01 eV. r²SCAN puts the filled 5f levels of neptunium too high and the empty ones too low, so the real gap may be much wider than r²SCAN's, as it was by 1.5 to 2 eV in our tests of three dioxides. Here k is in the reciprocal axes of the conventional cell."]}, "run_times": {"relaxation_and_ground_state": ["The learned potential PET-OMat, first guess at the structure, which DFT may not use (12 atoms): 6 s on 4 vCPUs (Intel Xeon).", "r²SCAN single point, 8 runs: from 10 s (12 atoms, 3×3×3 k-mesh, light settings) to 75 s (12 atoms, 200 k-points, spin-polarised) on 4 vCPUs (Intel Xeon), summing to 4.7 min.", "r²SCAN single point, 2 runs (24 atoms, spin-polarised): 35 s (32 k-points, light settings) and 40 s (100 k-points) on 16 vCPUs (Intel Xeon).", "r²SCAN relaxation (12 atoms, 36 k-points, spin-polarised, 6 steps): 2.0 min on 4 vCPUs (Intel Xeon).", "r²SCAN single point with band energies, 2 runs (12 atoms, 200 k-points, spin-polarised): 40 s (bands at 50 k-points) and 41 s (bands at 38 k-points) on 16 vCPUs (Intel Xeon).", "r²SCAN single point with band energies (12 atoms, 3×3×3 k-mesh, bands at 14 k-points, spin-polarised): 50 s on 4 vCPUs (Intel Xeon).", "r²SCAN+SOC single point with band energies, 2 runs (12 atoms, 3×3×3 k-mesh): 26 s (bands at 14 k-points) and 3.3 min (with a search for the band edges over many further k-points) on 16 vCPUs.", "Together these used 2.2 vCPU-hours."]}}